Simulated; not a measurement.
{"formula": "YCo3O6", "space_group": "C2/m", "property": "Seebeck coefficient against doping and temperature", "of": {"carriers": "holes"}, "method": {"name": "Boltzmann equation at a constant relaxation time, on r²SCAN+U's bands with spin–orbit coupling", "program": "The DFT code and BoltzTraP2 26.3.1", "known_error": "In our only tests with gaps over 1 eV in r²SCAN, on three oxides and TiCoSb, whose gaps reach 2.2 eV, it fell short of all 14 measured coefficients, typically by a third."}, "notes": ["BoltzTraP2 interpolated the bands from 368 k-points that symmetry leaves distinct, and misses further points near the edges by about 1 meV.", "Each mass is that of one parabolic band with as many holes and the same conductivity or Seebeck coefficient.", "The values without an axis are for grains of all orientations side by side. In so low a symmetry the axes are the conductivity's principal ones, which are found anew at each doping and temperature.", "While one sign of carrier conducts, the coefficient depends on how the relaxation time changes with energy, and not on its length. The second set of values has scattering in proportion to the density of states, which in doped crystals missed measurements by more, nearly always falling short, and sometimes had the wrong sign.", "Doping only moves the Fermi level in the static crystal's bands, which is crude at 10²¹ per cm³. Phonon drag and polarons are left out, and whether the crystal can be so doped or so heated isn't calculated.", "The remaining notes are on the crystal's structure and ground state.", "In a compound of low-spin Fe, Co or Ni without moments, the gap in r²SCAN+U can be too wide as well as too narrow."], "caution": "Some of these results are doubtful; see the notes after them.", "structure": {"cell": {"a": 4.877, "b": 8.441, "c": 5.483, "beta": 107.16}, "sites": [["Y", "2a", 0, 0, 0], ["Co", "2d", 0, 0.5, 0.5], ["Co", "4h", 0, 0.1685, 0.5], ["O", "4i", 0.2269, 0, 0.6914], ["O", "8j", 0.2325, 0.335, 0.6935]], "relaxed_in": "r²SCAN+U (U = 2.3 eV on Co)", "starting_structure": "a guess, made by putting other elements into another crystal's structure, and relaxing or resizing it with learned potentials"}, "values": {"net_doping_per_cm3": [1e+18, 1e+19, 1e+20, 1e+21], "seebeck_coefficient_microvolt_per_K": {"300 K": [757, 558, 360, 164], "600 K": [815, 617, 418, 220], "900 K": [851, 652, 454, 256]}, "seebeck_coefficient_with_scattering_by_density_of_states_microvolt_per_K": {"300 K": [739, 541, 343, 149], "600 K": [790, 591, 393, 193], "900 K": [820, 621, 423, 223]}, "seebeck_coefficient_by_axis_microvolt_per_K": {"best conducting": {"300 K": [754, 556, 362, 165], "600 K": [820, 621, 423, 226], "900 K": [858, 659, 461, 263]}, "second": {"300 K": [758, 560, 358, 162], "600 K": [812, 614, 416, 218], "900 K": [850, 652, 454, 256]}, "third": {"300 K": [758, 560, 361, 165], "600 K": [813, 615, 416, 218], "900 K": [844, 645, 447, 248]}}, "conductivity_over_relaxation_time_1e18_per_ohm_m_s": {"300 K": [0.0097, 0.096, 0.96, 9.3], "600 K": [0.008, 0.08, 0.8, 7.7], "900 K": [0.0062, 0.062, 0.62, 5.9]}, "conductivity_over_relaxation_time_by_axis_1e18_per_ohm_m_s": {"best conducting": {"300 K": [0.0099, 0.099, 0.98, 9.6], "600 K": [0.0084, 0.084, 0.83, 8.0], "900 K": [0.0066, 0.066, 0.66, 6.4]}, "second": {"300 K": [0.0099, 0.099, 0.98, 9.4], "600 K": [0.008, 0.08, 0.8, 7.6], "900 K": [0.0062, 0.061, 0.61, 5.8]}, "third": {"300 K": [0.0092, 0.092, 0.92, 8.9], "600 K": [0.0076, 0.076, 0.76, 7.3], "900 K": [0.0058, 0.058, 0.57, 5.5]}}, "fermi_level_below_the_valence_band_top_eV": {"300 K": [-0.17, -0.11, -0.05, 0.02], "600 K": [-0.39, -0.27, -0.15, -0.02], "900 K": [-0.63, -0.45, -0.27, -0.09]}, "conductivity_mass_in_electron_masses": {"300 K": [2.9, 2.9, 2.9, 3.0], "600 K": [3.5, 3.5, 3.5, 3.7], "900 K": [4.6, 4.6, 4.6, 4.8]}, "seebeck_mass_in_electron_masses": {"300 K": [7.7, 7.7, 7.6, 7.0], "600 K": [6.0, 6.0, 6.0, 5.7], "900 K": [5.3, 5.3, 5.3, 5.1]}, "highest_power_factor_over_relaxation_time_1e10_W_per_m_K2_s": {"300 K": 25, "600 K": 37, "900 K": 39}, "doping_at_that_power_factor_per_cm3": {"300 K": 9e+20, "600 K": 1e+21, "900 K": 1e+21}, "seebeck_coefficient_at_that_power_factor_microvolt_per_K": {"300 K": 174, "600 K": 220, "900 K": 256}, "gap_of_these_bands_eV": 2.82}, "ground_state": {"method": "r²SCAN+U", "program": "dft", "energy_above_hull_meV_per_atom": 20, "magnetic_order": "none"}, "notes_on_the_results": {"notes": ["The bands have a gap of 2.82 eV, against a gap of 2.83 eV without spin–orbit coupling.", "Within 0.3 eV of their top, the valence bands have maxima at a point near k = (0.16, 0.49, 0.38) (one valley), at a point near k = (0.39, 0.39, 0.22) (4 valleys, 0.20 eV lower) and at a point near k = (0.05, 0.7, 0.14) (2 valleys, 0.23 eV lower). Here k is in the reciprocal axes of the conventional cell. Valleys with a barrier of under 15 meV between them count as one.", "The highest power factor is sought among the dopings of 10¹⁷ to 10²¹ per cm³ that give the coefficient the carriers' own sign, and leave the Fermi level within 0.5 eV of the gap. At 600 and 900 K it is still rising at one of those limits."]}, "run_times": {"this_property": ["r²SCAN+U+SOC single point with band energies, 2 runs (10 atoms, 100 k-points): 14 s (bands at 107 k-points) and 42 s (bands at 301 k-points) on 16 vCPUs.", "BoltzTraP2, band interpolation and Boltzmann transport (10 atoms, 15 bands, 368 irreducible k-points): 10 s on 4 vCPUs (AMD EPYC).", "BoltzTraP2, band interpolation and search for valleys (10 atoms, 15 bands, 368 irreducible k-points): 3 s on 4 vCPUs (AMD EPYC).", "Together these used 16 vCPU-minutes."]}}